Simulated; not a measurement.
{"step": "SiH3N(CH3)2* → N(CH3)2* + SiH3*", "face": "CoSi₂(111)", "about": "Part of a network of reactions for the thermal atomic layer deposition of CoSi2 on itself. The slab was cut from the crystal at rev-vdW-DF2's lattice (a = 5.349 Å), and is 10.7 Å thick, with its lowest 50% of atoms held and Si outermost. In rev-vdW-DF2 it had the lowest surface energy of 18 endings of 9 low-index faces that aren't polar, each in its smallest cell, at chemical potentials midway between those of the film's equilibria with its two neighbouring solids. In rev-vdW-DF2's tests of this slab with Cl, CO and an adatom, a finer k-mesh than the energies' moved an energy of adsorption by up to 0.02 eV (1.6%), a wider cell (where the site was the same) by 0.01 eV (1.2%), and more held layers by 0.09 eV (7.5%), where the percentages are of those energies' mean size.", "method": "Plane-wave PAW DFT in our DFT code. rev-vdW-DF2 made the structures and vibrations, from starts that learned potentials proposed, and r²SCAN+rVV10, optB88-vdW and RPBE are single points on those structures. optB88-vdW is close kin to rev-vdW-DF2, so their agreement shows little, and RPBE has no dispersion, so it binds large fragments too weakly. A star marks what is adsorbed. Each fragment is alone in its cell on a clean face, where a film that grows is crowded and rough. Energies are electronic, with no zero-point energy unless they say so. The slab is Co36Si72, with its lowest 54 atoms held, in a cell of 1.12 nm² by 27.5 Å, with a dipole correction. Its k-mesh is 2×2 shifted for structures and 3×3 shifted for energies, which are extrapolated from a Gaussian smearing of 0.2 eV. Each energy had a search for lower electronic states. rev-vdW-DF2's also tested for a magnet, and the other methods have spin only where it found one. Wavenumbers are with the slab held still, so by the reduced mass the stretch of a bond to one of its atoms is too low, by up to about half where that atom is much the lighter. Reactants and products are each at their lowest found, and apart, from runs that aren't among those timed here. For a metal complex that any cycle doses, a whole silane, H2, O2, O3 and N2O, that is only among the forms in which it lands from the gas. Free molecules and solids were relaxed in rev-vdW-DF2 too, in cells and meshes of their own, and each method has one cutoff for them and the slab. Atoms count as bonded within 1.22 times the sum of their covalent radii plus 0.1 Å, and hollows of different stacking aren't told apart.", "search": "The learned potential PET-MAD began 36 scans and 80 guesses with the bonds half made, and refined the lowest, which it also tried at 24 other places. Another learned potential climbed from 32 copies of the lowest tops. DFT tried 1 of the lowest paths, and a lower one may exist. Moves between sites and conformers are taken to be faster than the step. One calculator jumped between all these structures, which is the likely cause of any warning on its trajectory's energy.", "known_errors": ["Against 15 barriers of small molecules on Ru, Rh, Ir and NiAl, derived from measurements (three are those of functionals that match molecular beams, one of them RPBE), the mean absolute error was 0.41 eV (46% of the mean size) in rev-vdW-DF2, 0.50 (55%) in r²SCAN+rVV10, 0.35 (39%) in optB88-vdW and 0.16 (18%) in RPBE. On average rev-vdW-DF2 put the 7 from the gas 0.56 eV (77%) too low, the 5 splittings on the surface 0.29 eV (31%) too low and the 3 recombinations 0.28 eV (22%) too high. In rev-vdW-DF2, 29 differences between them of over 0.2 eV (0.87 on average) were 58% off, and 86% had the right sign. So rev-vdW-DF2 missed our pass mark (0.2 eV and 25%, with differences under 50% off and 85% right in sign). RPBE met it. Trends between faces are barely tested. No measured case had a halogen, a precursor or a large ligand, or was on Mo or a silicide.", "A random 162 steps were searched again on PET-MAD alone, about three times as hard and from another seed. In rev-vdW-DF2 its top was over 0.1 eV lower (about 14% of a typical barrier) in 24, and that much higher in 11. Only 10 of the lower ones were converged saddles that lead to the products, and those were at most 0.5 eV lower.", "As a test of the program alone, VASP made r²SCAN+rVV10 single points on the same structures for 1099 steps of smaller fragments without spin. Its barriers differed from our DFT code's by a mean 0.004 eV (0.6% of their mean size), and by at most 0.03."], "outcome": "On the lowest proposed path DFT couldn't converge this step's saddle, so the barrier is only an estimate, which may be too high or too low. The top is no stationary point: DFT relaxed it with its reacting coordinates held where PET-MAD's path was highest, and with springs on any other bond within the adsorbate that was about to part. ", "reaction_energy_eV": {"rev-vdW-DF2": -0.55, "r²SCAN+rVV10": -0.73, "optB88-vdW": -0.43, "RPBE": -0.52, "range": "0.30 eV, 54% of their mean size (0.30 eV without RPBE)", "signs": "agree"}, "in_rev-vdW-DF2": {"apart": {"SiH3N(CH3)2*": "N to 1 Si", "N(CH3)2*": "N to 1 Co and 1 Si", "SiH3*": "Si to 1 Co and 3 Si"}, "at_the_top": {"bonds_to_the_slab_Å": {"N5–Si(s)": [1.8], "Si10–Co(s)": [2.3], "Si10–Si(s)": [2.38], "H12–Co(s)": [1.56]}, "own_bonds_Å": {"C1–N5": 1.46, "N5–C6": 1.46, "Si10–H11": 1.5, "Si10–H12": 1.77, "Si10–H13": 1.5}, "bader_charge_e": -0.66, "bader_charges_e": {"C1": 0.33, "N5": -1.35, "C6": 0.33, "Si10": 1.61}, "work_function_eV": {"clean": 5.15, "with_it": 4.35}, "d_band_centre_of_the_bonded_atoms_when_clean_eV": -1.26, "largest_move_of_a_slab_atom_Å": 0.89, "wavenumbers_cm-1": "49 53 82 126 176 214 222 239 269 282 290 306 447 507 623 672 886 920 936 1030 1063 1107 1140 1227 1383 1405 1414 1429 1430 1450 1649 2109 2124 2886 2889 2943 2946 3017 3020", "structure_Å": "C1 0.00 0.00 3.04; H2 -0.74 -0.61 2.49; H3 -0.39 0.24 4.04; H4 0.92 -0.60 3.16; N5 0.29 1.23 2.30; C6 1.20 2.11 3.03; H7 1.34 3.05 2.48; H8 0.80 2.33 4.03; H9 2.19 1.63 3.15; Si10 -1.97 2.51 1.73; H11 -2.70 1.53 2.59; H12 -3.35 3.32 0.98; H13 -1.49 3.64 2.59; Si(s) -0.15 1.47 0.58; Co(s) -2.73 2.95 -0.40"}}, "notes": ["SiH3N(CH3)2* is taken as it lands from the gas, with no full bond from its Si to the slab. A form with one may be much lower, and may be the one in which it lands on another face."], "notes_on_the_results": {"doubts": ["The top moves an atom of the slab by 0.89 Å, so it doesn't simply lie on the face as that was cut."]}, "run_times": ["a search for a fragment's poses with the learned potential PET-MAD (121 atoms): 1,353 s on 16 vCPUs (AMD EPYC).", "a search for a step's saddles with the learned potential PET-MAD (121 atoms): 7,739 s on 16 vCPUs (AMD EPYC).", "rev-vdW-DF2 search for a saddle and its ends in our DFT code, with the learned potential PET-MAD choosing the steps, 2 runs (121 atoms): 692 to 790 s each on 16 vCPUs (AMD EPYC).", "rev-vdW-DF2 relaxation of a slab in our DFT code (108 atoms): 32 s on 16 vCPUs (AMD EPYC).", "rev-vdW-DF2 single point on a slab in our DFT code, with a search for lower electronic states, 3 runs (108 to 121 atoms): 19 to 372 s each on 16 vCPUs (AMD EPYC).", "r²SCAN+rVV10 single point on a slab in our DFT code, with a search for lower electronic states, 2 runs (108 to 121 atoms): 115 to 354 s each on 16 vCPUs (AMD EPYC).", "optB88-vdW single point on a slab in our DFT code, with a search for lower electronic states, 2 runs (108 to 121 atoms): 45 to 89 s each on 16 vCPUs (AMD EPYC).", "RPBE single point on a slab in our DFT code, with a search for lower electronic states, 2 runs (108 to 121 atoms): 34 to 77 s each on 16 vCPUs (AMD EPYC).", "searches for saddles and their ends with a learned potential, and not DFT (121 atoms): 35 s on one shared H100.", "rev-vdW-DF2 force constants of an adsorbate by finite differences in our DFT code, 3 runs (121 atoms): 529 to 722 s each on 16 vCPUs (AMD EPYC)."]}